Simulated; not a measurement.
{"material": "Hf0.5Zr0.5O2 with Mg on 3.12% of the cation sites and compensating vacancies on 1.56% of the O sites, as a (001) film at -3% biaxial strain", "series": ["Hf0.5Zr0.5O2 with 1 X on cation sites and 1 anion vacancy, in a cell of 32 formula units, as a (001) film at -3% strain: the element X changes", "Hf0.5Zr0.5O2 with 1 Mg on cation sites and 1 anion vacancy, in a cell of 32 formula units, as a (001) film: the strain changes", "Fluorite oxides with 1 Mg on cation sites and 1 anion vacancy, in a cell of 32 formula units, as a (001) film at -3% strain: the host changes"], "method": "Plane-wave PAW DFT in our DFT code, with static nuclei, in a neutral periodic cell of 32 formula units, Zr16Hf15MgO63. Structures were searched with the learned potential PET-MAD, which also proposed the steps, and relaxed on r²SCAN+rVV10's forces at the k-point (¼, ¼, ¼). Values in r²SCAN, PBEsol and LDA are each relaxed again in that functional, on its own lattice, and HSE06's are single points on the r²SCAN+rVV10 structures. Energies, gaps and charges are taken on four k-points that include Γ, after a search for lower electronic states, which also tries spin in the main method, and in the others if the gap is narrow. A gap is between the last filled and the first empty level there, a defect's included. The smooth cutoff is centred at 570 eV, or 510 eV in HSE06. The film is a bulk cell with no surfaces, whose plane is held at this strain from the same composition's stress-free polar phase (positive is tensile). It can stretch and shear out of that plane. The polar phase's long axis is a, its polar and spacer layers alternate along b, and its polar axis is c. Space groups are those of the pure oxides. The starting state was tested for a plateau by relaxing its atoms further, towards 0.001 eV/Å, and then its cell if they moved, and any fall of over 0.5 meV per formula unit was kept. The reversed states and any minimum on a route weren't tested so. The cations are in one fixed quasi-random arrangement. Coordinations are Hoppe's effective ones, with their weighted bond lengths. The dopants' and vacancies' sites aren't searched again in the reversed state, so it can differ in energy. Uniform reversal is a climbing elastic band on which the rows of anions along c are held in step, as is the ions' net shift along a and b. The atoms are otherwise free. A barrier is its top over the starting state. That top wasn't tested for a second unstable direction, so a lower way may lie beside it. The polarisation is half the charge that a reversal moves along c, by Berry phases. Those phases, and the images' and the reversed state's energies, are at (¼, ¼, ¼). The steepest slope is the field along c at which the band's own path would run downhill throughout. Nothing is relaxed in a field, so it only estimates the intrinsic coercive field. Real films switch by nuclei and moving walls, at lower fields. The free path holds no atoms, and its barrier depends on the cell's size. It was searched with PET-MAD, on which its way between the saddles rests. The other methods have only the saddle that is highest in the main one.", "known_errors": ["The checks against measurements give mean differences, for r²SCAN+rVV10 unless another method is named. Our marks were set beforehand. A value's is in brackets, and changes between compositions or stresses have to be within 50% of their size, with 80% going the right way.", "The polarisation by the tetragonal route, against spontaneous ones inferred from Y-doped HfO2 films: 12% off on 3 values (mark 20%). This met our marks.", "That polarisation, against √3 times the remanent one of (111) HfO2 films with Ce, Y or Zr: 2.1 times as large on 5 values (mark 20%); the changes are 46% off; 2 of 2 go the right way. This missed our marks. A remanent value counts only the part of a film that is polar and switches.", "The steepest slope of a uniform reversal's energy against its polarisation, on the route where it's least, against the coercive fields along c of (111) HfO2 films with Ce, Y or Zr: 7.7 times as large on 5 values (mark 50%). This missed our marks. Films switch by nuclei and moving walls.", "Barriers have no measured values. Other dopants weren't checked, nor the effects of vacancies or strain.", "VASP's r²SCAN+rVV10 differs by 4% on 22 barriers (of 74 meV per formula unit on average).", "In undoped crystals, on 24 barriers (of 106 meV per formula unit on average), the differences from the RPA are 5% for r²SCAN+rVV10, 7% for r²SCAN, 5% for PBEsol, 9% for LDA and 12% for HSE06.", "The free path is searched twice, the second time harder, and the lower sound one is kept. ", "Our DFT code warns that the Berry phases' mesh is coarse, but 2×2×4 k-points changed 15 polarisations by 0.3% at most.", "Another quasi-random arrangement of the dopants changed 48 uniform barriers by 11% on average, and 37 meV per formula unit at most."], "doubts": ["Some of these results are doubtful; see the notes after them."], "starting_state": {"r²SCAN+rVV10": {"a_b_c_A": [5.084, 4.887, 5.18], "angles_deg": [89.9, 90.2, 90.0], "volume_per_cation_site_A3": 32.17, "by_element": {"Mg": {"coordination": 5.6, "bond_A": 2.08, "bader_charge_e": 1.76}, "Hf": {"coordination": 6.7, "bond_A": 2.104, "bader_charge_e": 2.72}, "Zr": {"coordination": 6.7, "bond_A": 2.119, "bader_charge_e": 2.68}, "O": {"coordination": 3.4, "bond_A": 2.109, "bader_charge_e": -1.36}}, "mean_anion_shifts_from_fluorite_A": {"tetragonal_along_a": 0.324, "polar_along_c": 0.294, "antipolar_along_c": 0.295}, "mean_stress_in_the_plane_GPa": -15.1}, "gap_eV": {"r²SCAN+rVV10": 4.17, "HSE06": 5.32}}, "uniform_reversal": {"by the tetragonal structure": {"motion": "The threefold oxygens go back through their fluorite sites, and the same layers end polar.", "barrier_meV_per_formula_unit": {"r²SCAN+rVV10": 53.5, "r²SCAN": 54.1, "PBEsol": 48.4, "LDA": 42.6, "HSE06": 48.4}, "polarisation_uC_per_cm2": {"r²SCAN+rVV10": 58.5, "r²SCAN": 57.4, "PBEsol": 58.8, "LDA": 59.4}, "steepest_slope_as_a_field_there_and_back_MV_per_cm": {"r²SCAN+rVV10": [12.1, 10.8], "r²SCAN": [12.1, 10.9], "PBEsol": [11.1, 10.2], "LDA": [10.3, 9.2]}, "reversed_state's_energy_meV_per_formula_unit": {"r²SCAN+rVV10": 14.5, "r²SCAN": 14.2, "PBEsol": 13.1, "LDA": 13.6}, "r²SCAN+rVV10": {"tetragonal_minimum": "yes", "anions'_mean_travel_against_the_cations_A": 0.579, "effective_charge_of_an_anion_over_that_travel_e": -2.06, "images": {"charge_switched_uC_per_cm2": [0.0, 7.3, 14.7, 22.1, 29.8, 42.6, 57.0, 71.0, 80.3, 88.9, 100.9, 109.7, 117.1], "energy_meV_per_formula_unit": [0.0, 7.8, 25.1, 40.1, 45.7, 35.4, 23.5, 35.1, 48.1, 53.3, 40.9, 22.4, 14.5], "largest_force_left_eV_per_A": 0.03}}, "top": {"r²SCAN+rVV10": {"a_b_c_A": [5.084, 4.887, 5.165], "angles_deg": [90.3, 90.0, 90.0], "volume_per_cation_site_A3": 32.08, "by_element": {"Mg": {"coordination": 5.8, "bond_A": 2.081, "bader_charge_e": 1.77}, "Hf": {"coordination": 6.6, "bond_A": 2.103, "bader_charge_e": 2.72}, "Zr": {"coordination": 6.7, "bond_A": 2.123, "bader_charge_e": 2.69}, "O": {"coordination": 3.4, "bond_A": 2.113, "bader_charge_e": -1.36}}, "mean_anion_shifts_from_fluorite_A": {"tetragonal_along_a": 0.258, "polar_along_c": -0.135, "antipolar_along_c": -0.109}, "mean_stress_in_the_plane_GPa": -15.9}, "gap_eV": {"r²SCAN+rVV10": 4.42, "HSE06": 5.56}}}, "with the layers changing roles": {"motion": "The spacer layers turn polar as the polar ones turn into spacers. Halfway is the Pbcn structure, or the tetragonal one where the antipolar shift vanishes.", "barrier_meV_per_formula_unit": {"r²SCAN+rVV10": 68.2, "r²SCAN": 67.0, "PBEsol": 62.0, "LDA": 58.6, "HSE06": 62.1}, "polarisation_uC_per_cm2": {"r²SCAN+rVV10": 59.6, "r²SCAN": 58.2, "PBEsol": 59.2, "LDA": 59.9}, "steepest_slope_as_a_field_there_and_back_MV_per_cm": {"r²SCAN+rVV10": [12.2, 11.3], "r²SCAN": [12.2, 10.9], "PBEsol": [11.3, 10.4], "LDA": [11.7, 9.6]}, "reversed_state's_energy_meV_per_formula_unit": {"r²SCAN+rVV10": 28.6, "r²SCAN": 28.1, "PBEsol": 28.1, "LDA": 30.1}, "antipolar_shift_near_halfway_A": {"r²SCAN+rVV10": 0.01, "r²SCAN": 0.0, "PBEsol": 0.0, "LDA": 0.0}, "r²SCAN+rVV10": {"anions'_mean_travel_against_the_cations_A": 0.588, "effective_charge_of_an_anion_over_that_travel_e": -2.07, "images": {"charge_switched_uC_per_cm2": [0.0, 8.8, 16.8, 25.5, 35.7, 46.8, 60.3, 72.0, 82.7, 91.8, 101.8, 110.2, 119.1], "energy_meV_per_formula_unit": [0.0, 11.0, 30.2, 44.5, 44.4, 32.3, 26.3, 40.7, 60.4, 68.0, 57.5, 38.9, 28.6], "largest_force_left_eV_per_A": 0.03}}, "top": {"r²SCAN+rVV10": {"a_b_c_A": [5.084, 4.887, 5.172], "angles_deg": [90.3, 89.2, 90.0], "volume_per_cation_site_A3": 32.12, "by_element": {"Mg": {"coordination": 5.6, "bond_A": 2.089, "bader_charge_e": 1.77}, "Hf": {"coordination": 6.5, "bond_A": 2.098, "bader_charge_e": 2.72}, "Zr": {"coordination": 6.6, "bond_A": 2.12, "bader_charge_e": 2.69}, "O": {"coordination": 3.3, "bond_A": 2.109, "bader_charge_e": -1.36}}, "mean_anion_shifts_from_fluorite_A": {"tetragonal_along_a": 0.268, "polar_along_c": -0.148, "antipolar_along_c": 0.123}, "mean_stress_in_the_plane_GPa": -16.6}, "gap_eV": {"r²SCAN+rVV10": 4.3, "HSE06": 5.43}}}, "across the cation planes": {"motion": "The threefold oxygens go on through a plane of cations, by the Pbcm structure. That moves charge the opposite way to the other two routes.", "barrier_meV_per_formula_unit": {"r²SCAN+rVV10": 104.7, "r²SCAN": 115.1, "PBEsol": 101.9, "LDA": 101.0, "HSE06": 120.5}, "polarisation_uC_per_cm2": {"r²SCAN+rVV10": 64.5, "r²SCAN": 65.0, "PBEsol": 64.7, "LDA": 66.1}, "steepest_slope_as_a_field_there_and_back_MV_per_cm": {"r²SCAN+rVV10": [17.0, 17.7], "r²SCAN": [17.7, 18.0], "PBEsol": [17.6, 18.0], "LDA": [18.8, 18.4]}, "reversed_state's_energy_meV_per_formula_unit": {"r²SCAN+rVV10": 1.0, "r²SCAN": 0.9, "PBEsol": 0.7, "LDA": 0.8}, "r²SCAN+rVV10": {"anions'_mean_travel_against_the_cations_A": 0.685, "effective_charge_of_an_anion_over_that_travel_e": -1.92, "images": {"charge_switched_uC_per_cm2": [0.0, 7.6, 16.3, 26.0, 35.8, 47.2, 56.9, 63.5, 67.2, 73.1, 81.7, 91.8, 101.3, 109.9, 117.8, 124.0, 129.0], "energy_meV_per_formula_unit": [0.0, 7.0, 28.7, 61.3, 89.6, 101.6, 93.0, 97.2, 103.9, 102.5, 104.8, 98.9, 80.6, 55.4, 27.6, 8.0, 1.0], "largest_force_left_eV_per_A": 0.07}}, "top": {"r²SCAN+rVV10": {"a_b_c_A": [5.084, 4.887, 5.183], "angles_deg": [89.1, 89.7, 90.0], "volume_per_cation_site_A3": 32.19, "by_element": {"Mg": {"coordination": 4.9, "bond_A": 2.021, "bader_charge_e": 1.76}, "Hf": {"coordination": 6.4, "bond_A": 2.11, "bader_charge_e": 2.71}, "Zr": {"coordination": 6.3, "bond_A": 2.115, "bader_charge_e": 2.67}, "O": {"coordination": 3.2, "bond_A": 2.103, "bader_charge_e": -1.35}}, "mean_anion_shifts_from_fluorite_A": {"tetragonal_along_a": 0.354, "polar_along_c": 0.723, "antipolar_along_c": 0.714}, "mean_stress_in_the_plane_GPa": -9.2}, "gap_eV": {"r²SCAN+rVV10": 4.13, "HSE06": 5.28}}}}, "easiest_uniform_route": {"r²SCAN+rVV10": "by the tetragonal structure", "r²SCAN": "by the tetragonal structure", "PBEsol": "by the tetragonal structure", "LDA": "by the tetragonal structure", "HSE06": "by the tetragonal structure"}, "lowest_free_path_found": {"search": "PET-MAD relaxed 14 paths, towards 3 reversed states. The one that was kept, by its r²SCAN+rVV10 top, began as the route across the cation planes, taken by single rows of oxygen. It has 7 high summits in PET-MAD, of which r²SCAN+rVV10 refined 1.", "barrier_meV_per_formula_unit": {"r²SCAN+rVV10": 26.0, "r²SCAN": 26.5, "PBEsol": 25.3, "LDA": 27.6, "HSE06": 28.9}, "PET-MAD": {"deepest_well_on_the_way_under_both_polar_states_meV_per_formula_unit": 41}, "r²SCAN+rVV10": {"barrier_eV_per_cell": 0.83, "barrier_over_the_lowest_uniform_one": 0.49, "rows_of_oxygen_at_the_top": {"under a fifth of the way": 0, "on their way": 1, "over four fifths of the way": 7}}, "top": {"r²SCAN+rVV10": {"a_b_c_A": [5.084, 4.887, 5.191], "angles_deg": [91.3, 90.0, 90.0], "volume_per_cation_site_A3": 32.23, "by_element": {"Mg": {"coordination": 5.3, "bond_A": 2.055, "bader_charge_e": 1.76}, "Hf": {"coordination": 6.6, "bond_A": 2.099, "bader_charge_e": 2.71}, "Zr": {"coordination": 6.6, "bond_A": 2.118, "bader_charge_e": 2.68}, "O": {"coordination": 3.3, "bond_A": 2.103, "bader_charge_e": -1.35}}, "mean_anion_shifts_from_fluorite_A": {"tetragonal_along_a": 0.303, "polar_along_c": 0.912, "antipolar_along_c": 0.904}, "mean_stress_in_the_plane_GPa": -14.2}, "gap_eV": {"r²SCAN+rVV10": 4.18, "HSE06": 5.34}}}, "changes": {"from": "Hf0.5Zr0.5O2 with Mg on 3.12% of the cation sites and compensating vacancies on 1.56% of the O sites, as a (001) film at 0% biaxial strain", "the barrier to uniform reversal by the tetragonal structure, in meV per formula unit": {"r²SCAN+rVV10": 2.2, "r²SCAN": 3.8, "PBEsol": -0.5, "LDA": -3.3, "HSE06": -0.2, "methods_agree_on_the_sign": "no"}, "the barrier to uniform reversal with the layers changing roles, in meV per formula unit": {"r²SCAN+rVV10": 17.0, "r²SCAN": 16.8, "PBEsol": 14.4, "LDA": 6.2, "HSE06": 13.9, "methods_agree_on_the_sign": "yes"}, "the barrier to uniform reversal across the cation planes, in meV per formula unit": {"r²SCAN+rVV10": -41.2, "r²SCAN": -42.1, "PBEsol": -46.4, "LDA": -45.2, "HSE06": -52.8, "methods_agree_on_the_sign": "yes"}, "the barrier on the lowest free path found, in meV per formula unit": {"r²SCAN+rVV10": -6.4, "r²SCAN": -6.2, "PBEsol": -4.5, "LDA": -4.9, "HSE06": -5.5, "methods_agree_on_the_sign": "yes", "note": "The other case's record lists a doubt on this."}, "the polarisation that reverses by the tetragonal structure, in μC/cm²": {"r²SCAN+rVV10": 8.8, "r²SCAN": 9.4, "PBEsol": 8.5, "LDA": 7.2, "methods_agree_on_the_sign": "yes"}, "the polarisation that reverses across the cation planes, in μC/cm²": {"r²SCAN+rVV10": -1.8, "r²SCAN": -2.5, "PBEsol": -1.3, "LDA": 0.1, "methods_agree_on_the_sign": "too close to tell"}}, "r²SCAN+rVV10_structure_at_the_top_by_the_tetragonal_structure": {"cell_A": [[10.168, 0.0, 0.0], [0.0, 9.774, 0.0], [0.005, -0.049, 10.329]], "fractional_positions": {"Mg": "0.9952 0.0170 0.0416", "Hf": "0.9889 0.0066 0.5309; 0.0094 0.2360 0.7851; 0.9946 0.4945 0.5200; 0.0111 0.7522 0.2755; 0.2363 0.2441 0.5319; 0.2447 0.7479 0.5267; 0.5056 0.2476 0.2772; 0.5079 0.2519 0.7787; 0.4882 0.5097 0.0343; 0.4907 0.5046 0.5261; 0.5088 0.7457 0.2824; 0.7436 0.0126 0.7663; 0.7461 0.2408 0.0249; 0.7413 0.2504 0.5219; 0.7394 0.7448 0.0343", "Zr": "0.0079 0.2411 0.2776; 0.9894 0.5085 0.0290; 0.0157 0.7354 0.7616; 0.2539 0.0025 0.2728; 0.2581 0.0071 0.7838; 0.2385 0.2456 0.0286; 0.2540 0.5059 0.2780; 0.2630 0.5060 0.7818; 0.2338 0.7540 0.0277; 0.4930 0.0074 0.0293; 0.4875 0.0093 0.5263; 0.5147 0.7473 0.7788; 0.7583 0.0022 0.2687; 0.7559 0.5034 0.2775; 0.7596 0.5046 0.7754; 0.7502 0.7496 0.5268", "O": "0.1424 0.1252 0.1571; 0.1054 0.1116 0.4040; 0.1365 0.1079 0.6523; 0.1104 0.1106 0.9060; 0.0858 0.3664 0.1315; 0.1561 0.3634 0.3863; 0.0799 0.3493 0.6277; 0.1655 0.3526 0.8709; 0.1370 0.6199 0.1476; 0.1066 0.6161 0.3976; 0.1444 0.6114 0.6476; 0.1117 0.6084 0.8960; 0.0946 0.8714 0.1373; 0.1647 0.8566 0.3769; 0.0909 0.8540 0.6163; 0.1432 0.8593 0.8729; 0.3911 0.1391 0.1494; 0.3543 0.1396 0.3998; 0.3865 0.1407 0.6518; 0.3611 0.1408 0.9006; 0.3354 0.3968 0.1257; 0.4093 0.3951 0.3743; 0.3341 0.3951 0.6238; 0.4168 0.3980 0.8789; 0.3871 0.6423 0.1529; 0.3590 0.6372 0.3996; 0.3963 0.6389 0.6499; 0.3611 0.6425 0.9021; 0.3412 0.8957 0.1225; 0.4112 0.8928 0.3778; 0.3403 0.8926 0.6290; 0.4121 0.8938 0.8766; 0.6404 0.1145 0.1450; 0.6057 0.1151 0.3942; 0.6354 0.1258 0.6440; 0.6062 0.1148 0.8946; 0.5865 0.3572 0.1259; 0.6536 0.3634 0.3819; 0.5873 0.3689 0.6335; 0.6690 0.3533 0.8737; 0.6352 0.6143 0.1541; 0.6091 0.6180 0.4048; 0.6464 0.6241 0.6519; 0.6119 0.6127 0.9038; 0.5905 0.8602 0.1320; 0.6629 0.8592 0.3784; 0.5993 0.8742 0.6341; 0.6765 0.8607 0.8806; 0.8858 0.1445 0.1532; 0.8558 0.1285 0.4028; 0.8840 0.1352 0.6500; 0.8609 0.1111 0.8980; 0.8317 0.3989 0.1193; 0.9027 0.3831 0.3780; 0.8341 0.3927 0.6228; 0.9134 0.3895 0.8776; 0.8873 0.6401 0.1518; 0.8584 0.6307 0.3993; 0.8964 0.6261 0.6426; 0.8650 0.6565 0.8951; 0.8438 0.8941 0.1173; 0.9074 0.8831 0.3899; 0.8552 0.8777 0.6613"}}, "notes_on_the_results": {"doubts": ["In PET-MAD the free path passes through a structure 41 meV per formula unit below both polar states. The barrier that is given counts from the start, and the climb out of that structure is larger."]}, "run_times": ["tighter r²SCAN+rVV10 relaxations of the phases in our DFT code, 6 runs (95 atoms): 53 to 122 s each on 8 vCPUs (AMD EPYC, Intel Xeon).", "one route's r²SCAN+rVV10 relaxations and elastic bands in our DFT code, with starts and steps from PET-MAD, 3 runs (95 atoms): 769 to 2,884 s each on 8 vCPUs (AMD EPYC, Intel Xeon).", "a search for paths with PET-MAD, and its r²SCAN+rVV10 saddles in our DFT code, 2 runs (95 atoms): 1,975 to 2,707 s each on 16 vCPUs (Intel Xeon).", "r²SCAN+rVV10 single points in our DFT code, with a search for lower electronic states and Bader charges (95 atoms): 2,025 s on 8 vCPUs (AMD EPYC).", "the phases, bands and saddle relaxed again in r²SCAN, in our DFT code, with steps from PET-MAD (95 atoms): 2,628 s on 8 vCPUs (Intel Xeon).", "tighter r²SCAN relaxations of the phases in our DFT code (95 atoms): 318 s on 8 vCPUs (AMD EPYC).", "r²SCAN single points in our DFT code, with a search for lower electronic states (95 atoms): 741 s on 8 vCPUs (AMD EPYC).", "the phases, bands and saddle relaxed again in PBEsol, in our DFT code, with steps from PET-MAD (95 atoms): 2,369 s on 8 vCPUs (Intel Xeon).", "tighter PBEsol relaxations of the phases in our DFT code (95 atoms): 751 s on 8 vCPUs (Intel Xeon).", "PBEsol single points in our DFT code, with a search for lower electronic states (95 atoms): 200 s on 8 vCPUs (AMD EPYC).", "the phases, bands and saddle relaxed again in LDA, in our DFT code, with steps from PET-MAD (95 atoms): 4,454 s on 8 vCPUs (Intel Xeon).", "tighter LDA relaxations of the phases in our DFT code (95 atoms): 169 s on 8 vCPUs (AMD EPYC).", "LDA single points in our DFT code, with a search for lower electronic states (95 atoms): 365 s on 8 vCPUs (Intel Xeon).", "HSE06 single points in our DFT code, with a search for lower electronic states (95 atoms): 7,571 s on 16 vCPUs (Intel Xeon).", "r²SCAN+rVV10 single points in our DFT code, with a search for lower electronic states and Berry phases (95 atoms): 3,143 s on 8 vCPUs (Intel Xeon).", "r²SCAN single points in our DFT code, with a search for lower electronic states and Berry phases (95 atoms): 2,534 s on 8 vCPUs (Intel Xeon).", "PBEsol single points in our DFT code, with a search for lower electronic states and Berry phases (95 atoms): 524 s on 8 vCPUs (AMD EPYC 9755).", "LDA single points in our DFT code, with a search for lower electronic states and Berry phases (95 atoms): 405 s on 8 vCPUs (AMD EPYC)."]}